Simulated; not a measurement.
{"property": "formation energy and charge levels of a defect in a 2D semiconductor or insulator", "host": "monolayer MoS₂ (2H)", "formula": "MoS2", "defect": "an interstitial of Au inside the layer", "symbol": "Au_i", "series": ["Interstitials in monolayer MoS₂, with what is put in changing", "Monolayers with Au as an interstitial, with the host changing"], "method": "Plane-wave PAW DFT, on a free-standing monolayer that repeats only in its plane, with no symmetry and no vibrations. r²SCAN+rVV10 made 9 rough relaxations in a cell of 48 sites at one k-point, from different sites, and from the lowest neutral shapes among 120 relaxations in a learned potential. The search had no starts from the learned potential PET-MAD. In 3,051 other cases its starts gave a neutral form over 0.1 eV (4% of a typical gap) below the other first starts' in 1.0%, and such a form of another defect in 2.4%. That test covered only neutral states.", "no_result": "No interstitial was found, since from every start the neutral atom came out of the layer or displaced another. In the lowest of their ends: One Au lies 2.28 Å beyond the sheet's outer plane of atoms, in line with a site of S along the normal, with 1 S at 2.30 Å.", "run_times": ["r²SCAN+rVV10 single point (48 atoms): 16 s on 4 vCPUs (AMD EPYC).", "r²SCAN+rVV10 rough relaxations of the search, up to eight in turn, in the DFT code, 2 runs (49 atoms): 155 to 2,031 s each on 4 vCPUs (AMD EPYC 9755).", "relaxations with a learned potential, and not DFT (49 atoms): 4 s on one shared H100."]}